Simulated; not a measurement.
{"formula": "CaNi2Ge2", "space_group": "I4/mmm", "property": "orbital make-up of the electronic states", "method": {"name": "r²SCAN, with Löwdin's projections of the states", "program": "our DFT code", "known_error": "In our tests on 61 crystals, our DFT code and VASP agreed within 0.05 eV on a centre and 1 point on a share nine times in ten, but another choice of orbitals often changes a share by 10 to 60% of itself, and typically moves a centre by 0.1 eV, or by 0.3 for an early metal's d and 0.7 for a metal's p."}, "notes": ["Our DFT code projects the states on free atoms' orbitals, made orthogonal by Löwdin's method, and our own script averages over energy, so counts and shares are approximate.", "A shell's centre is the mean energy of the middle 80% of its filled states, over all its element's atoms, and its marks are the means around their 10% and 90% points. Its count includes its share of the bonds, so a formally empty shell has one too.", "Energies are from the Fermi level, and states are counted down to −12 eV, or −17 for Ge 4s and Ge 4p. A shell may have gaps between its marks, so its centre is a mean and needn't be a level. Weight in a distant band can pull a mark far out, and the centre too.", "Densities of states are of both spins, and are converged to about 5%, except beside narrow peaks and in dips. Those at the Fermi level are averaged over about 0.1 eV, so beside a steep edge they take in its tail.", "The rest of the states lies in shells that aren't named, such as most elements' outer s, or in no orbital, as between the atoms. Most metals' empty p shells aren't projected on, so their neighbours' counts and shares take in part of that weight.", "The empty d shell of Ca is projected on for the shares, and not for the counts.", "The d shell of Ca is wide enough to take in part of the neighbours' states, so its weight at the Fermi level can be too high."], "structure": {"cell": {"a": 4.049, "c": 9.97}, "sites": [["Ca", "2a", 0, 0, 0], ["Ni", "4d", 0, 0.5, 0.25], ["Ge", "4e", 0, 0, 0.3681]], "relaxed_in": "r²SCAN", "starting_structure": "a calculated one from the Materials Project"}, "values": {"filled_shells": {"Ni 3d": {"electrons_per_atom": 8.9, "centre_eV": -2.11, "lower_mark_eV": -3.5, "upper_mark_eV": -0.9}, "Ge 4s": {"electrons_per_atom": 1.5, "centre_eV": -9.13, "lower_mark_eV": -10.7, "upper_mark_eV": -4.4}, "Ge 4p": {"electrons_per_atom": 3.3, "centre_eV": -3.35, "lower_mark_eV": -5.9, "upper_mark_eV": -0.8}}, "states_at_the_fermi_level_per_eV_per_atom": 0.58, "mean_states_per_eV_per_atom_in_ranges_from_the_fermi_level": {"−1.5 to 0 eV": 0.65, "−0.3 to 0 eV": 0.65, "0 to 0.3 eV": 0.54, "0 to 1.5 eV": 0.39}, "shares_at_the_fermi_level_percent": {"Ni 3d": 50, "Ge 4p": 28, "Ca 3d": 12, "Ge 4s": 3, "the rest": 7}, "states_at_the_fermi_level_per_eV_per_atom_of_its_element": {"Ca 3d": 0.35, "Ni 3d": 0.73, "Ge 4s": 0.042, "Ge 4p": 0.41}}, "ground_state": {"method": "r²SCAN", "program": "our DFT code", "energy_above_hull_meV_per_atom": 0, "magnetic_order": "none"}, "notes_on_the_results": {"notes": ["Within 1.5 eV of the Fermi level the density of states, per eV and atom and averaged over about 0.1 eV, is highest (1.63) at the lower end of that range. Within 1.5 eV of the Fermi level it is lowest (0.25) at the upper end of that range."]}, "run_times": {"this_property": ["Our DFT code, r²SCAN single point with density of states, 2 runs (5 atoms, 10×10×10 k-mesh, 18×18×18 k-mesh for the density of states): 23 to 30 s each on 4 vCPUs.", "Of these, the runs added for the analysis of the shells used 92 vCPU-seconds.", "Of these, the runs added for the analysis of the Fermi level used 2.0 vCPU-minutes."]}}